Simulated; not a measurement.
{"material": "Fd-3m LuIr₂(111) on Pa-3 PdSb₂(111)", "family": "joints between two conductors", "design": {"substrate": "PdSb2", "film": "LuIr2", "fit": 1}, "method": "One abrupt interface between two stoichiometric slabs in vacuum, at 0 K, with the film strained to the substrate. Indices are on the axes of each space group's standard setting. Each crystal was relaxed beforehand in r²SCAN+rVV10 in VASP. The learned potential PET-MAD ranked its faces and endings, and with D3 chose the arrangement, and but for magnetic metals and some other magnets set the film's thinning and inner displacements and each slab's far face, which DFT holds as they are. r²SCAN+rVV10 in our DFT code (PAW, 480 eV, dipole correction) relaxed up to 6 Å on each side of the interface, and the same atoms of each slab alone, for up to three pairs of endings. The values are those of the pair with the highest work of separation less the cost of its two cuts, which is the potential's less what the bare slabs gain in DFT. That pair's bare substrate is then looked up in a table, made once beforehand, of the slabs that this library's calculations relaxed for the same cut of that face. The lowest in the same cell and on the same k-mesh is taken, unless one on another mesh, or in a smaller cell that tiles this one, is clearly lower. Any with more paired anions is passed over. The table's slab is run as it stands, in this cell and on this k-mesh, and here it's 0.20 J/m² lower than the search's own. So the work of separation, the substrate's bare levels and the contact potential are that slab's. The bare film is the search's own, and may not be its lowest.", "check_against_measurements": {"summary": "The works were compared with published values for 30 pairs. The 6 pairs of solid elements, whose values rest on estimated surface energies, were 0.27 J/m² off (root mean square), but the 24 of a metal on a carbide, nitride or boride, mostly measured as liquid drops and then raised by 28% (the median by which the solid metals' calculated surface energies exceed their liquids' measured surface tensions), were 1.3 J/m² too high on average, and their differences hardly beat predicting none (1.15 against 1.26 J/m²). The work functions of 41 faces, nearly all of elements, were 0.31 eV off, and 0.11 eV too low on average. Works between other compounds, and the distance, are unchecked. About a fifth of the library was added after this comparison: most of its magnets, ordered alloys and semimetals, every crystal of over 24 atoms, and those with Pr, Nd or a noble gas.", "properties": {"work of separation": {"bar": "missed, with an error in a change of 1.18 J/m², against a bar of 0.45 and 1.44 for predicting no change", "least_change_taken_as_resolved": "1.45 J/m²"}, "contact potential": {"bar": "missed, with an error in a change of 0.41 eV, against a bar of 0.30 and 0.82 for predicting no change", "least_change_taken_as_resolved": "0.45 eV"}}}, "known_limit": "Where our DFT code holds a lanthanide's 4f shell in the core, it uses pslibrary's PAW files with an added f projector. That projector was set by agreement with VASP, so a repeat in VASP isn't wholly independent.", "warnings": ["The 4f electrons of Lu are held in the core, as for a trivalent atom, by pslibrary's PAW files with an added f projector that was set by agreement with VASP.", "Nothing tests how far the two crystals would react in time, or whether this interface could be grown. Other faces, endings or oxygen contents can give very different values."], "caution": "Some of these results are doubtful; see the notes after them.", "substrate": {"formula": "PdSb2", "space_group": "Pa-3", "lattice_lengths_A": [6.495, 6.495, 6.495], "face": "(111)", "cells_in_the_ending": 1, "outer_planes_before_relaxing": "Sb, Pd₄ at 0.5 Å, Sb at 0.9 Å, Sb₃ at 1.9 Å", "on_the_relaxed_bare_face": "each element's outermost atom lies at a depth of 0.0 Å for Sb and 1.1 Å for Pd", "bare_work_function_eV": 4.68}, "film": {"formula": "LuIr2", "space_group": "Fd-3m", "lattice_lengths_A": [7.431, 7.431, 7.431], "face": "(111)", "cells_in_the_ending": 1, "outer_planes_before_relaxing": "Lu, Ir at 0.5 Å, Lu at 1.1 Å, Ir₃ at 2.7 Å", "on_the_relaxed_bare_face": "each element's outermost atom lies at a depth of 0.0 Å for Lu and 0.3 Å for Ir", "note": "The lattice lengths are the unstrained crystal's, and the bare levels the strained film's.", "bare_work_function_eV": 4.02}, "fit": "3 cells of LuIr₂(111) on 1 of PdSb₂(111), with [11-2] along [10-1], in 73.1 Å² and 102 atoms; the film is strained by +0.9% and +0.9% in the plane and −0.5% along its normal", "values": {"work_of_separation_J_per_m2": 2.85, "shortest_distance_across_A": 2.51, "contact_potential_eV": -0.66}, "standard_errors": {}, "definitions": {"work_of_separation_J_per_m2": "The energy to part the interface into two relaxed slabs, with the film still strained.", "shortest_distance_across_A": "The shortest distance between an atom of the substrate and one of the film.", "contact_potential_eV": "The film's work function less the substrate's, on the bare faces that join."}, "search": ["the learned potential PET-MAD, with D3's dispersion, relaxed 126 placings of 9 pairs of endings, and has a work of separation of 3.17 J/m² for this one, against its own bare slabs", "PdSb₂ ends, before relaxing and in one cell of its face, in Sb, Pd₄ at 0.5 Å, Sb at 0.9 Å, Sb₃ at 1.9 Å", "LuIr₂ ends, before relaxing and in one cell of its face, in Lu, Ir at 0.5 Å, Lu at 1.1 Å, Ir₃ at 2.7 Å"], "other_endings": ["with PdSb₂ ending in Pd₄, Sb at 0.5 Å, Sb₃ at 1.4 Å, Sb₃ at 2.3 Å, the search's own cells rank 0.19 J/m² behind in the same DFT, and that pair was taken no further", "with PdSb₂ ending in Pd₄, Sb at 0.5 Å, Sb₃ at 1.4 Å, Sb₃ at 2.3 Å and LuIr₂ ending in Lu, Ir₃ at 1.6 Å, the search's own cells rank 0.67 J/m² behind in the same DFT, and that pair was taken no further"], "bonding": "shortest distance across 2.51 Å (Ir–Sb, the film's atom first); contacts within 1.17 times their covalent radii and 0.7 Å of both atoms' shortest: Ir–Sb 4.1 per nm² at 2.51–2.70 Å, Lu–Pd 13.7 per nm² at 2.67–3.37 Å, Ir–Pd 4.1 per nm² at 2.69–3.12 Å, Lu–Sb 8.2 per nm² at 3.08–3.38 Å", "structure": {"cell_A": [[9.185, 0.0, 0.0], [-4.593, 7.954, 0.0], [0.0, 0.0, 40.32]], "symbols": "Sb Sb Sb Sb Sb Sb Sb Pd Pd Pd Pd Sb Sb Sb Sb Sb Sb Sb Sb Pd Pd Pd Pd Sb Sb Sb Sb Sb Sb Sb Sb Pd Pd Pd Pd Sb Sb Sb Sb Sb Sb Sb Sb Pd Pd Pd Pd Sb Ir Ir Ir Lu Ir Lu Ir Ir Ir Lu Ir Lu Ir Ir Ir Lu Ir Lu Ir Ir Ir Lu Ir Lu Ir Ir Ir Lu Ir Lu Ir Ir Ir Lu Ir Lu Ir Ir Ir Lu Ir Lu Ir Ir Ir Lu Ir Lu Ir Ir Ir Lu Ir Lu", "substrate_atoms": 48, "positions_from_the_learned_potential_A": [[1.7, 2.58, 7.03], [6.09, 0.19, 7.03], [5.97, 5.17, 7.03], [-1.05, 1.98, 8.11], [3.39, 6.06, 8.11], [-2.35, 7.87, 8.11], [4.59, 2.66, 8.52], [-4.59, 7.95, 9.6], [4.65, 0.02, 9.34], [6.85, 4.02, 9.34], [2.28, 3.92, 9.34], [-0.0, 5.3, 9.79], [5.75, 5.91, 10.84], [1.19, 2.02, 10.84], [6.84, 0.01, 10.84], [3.4, 4.59, 11.72], [3.51, 0.65, 11.71], [6.87, 2.7, 11.72], [0.0, 5.3, 12.68], [4.59, 2.65, 13.14], [-0.0, 2.65, 13.14], [2.3, 6.63, 13.14], [-2.3, 6.63, 13.14], [4.59, 7.95, 13.59], [5.75, 0.67, 14.54], [5.73, 4.65, 14.54], [2.3, 2.64, 14.54], [-1.16, 7.28, 15.48], [-1.14, 3.31, 15.48], [2.3, 5.32, 15.48], [0.03, 0.04, 16.44], [0.02, 5.27, 16.86], [4.58, 5.33, 16.87], [2.34, 1.32, 16.88], [6.87, 1.35, 16.85], [4.57, 2.66, 17.45], [1.1, 3.22, 18.27], [1.16, 7.35, 18.25], [-2.29, 5.51, 18.24], [7.79, 2.04, 19.22], [3.45, 5.87, 19.24], [0.85, 0.05, 20.19], [4.18, 2.53, 20.4], [7.02, 0.01, 20.95], [-1.23, 7.84, 19.29], [6.61, 4.06, 20.55], [1.98, 4.04, 20.61], [-0.35, 5.49, 20.69], [1.9, 4.09, 33.29], [4.25, 2.74, 33.28], [1.91, 1.39, 33.28], [4.22, 0.09, 32.08], [2.69, 2.76, 31.21], [5.75, 2.74, 30.78], [3.46, 1.41, 29.15], [5.74, 0.1, 29.13], [3.46, 4.09, 29.14], [5.74, 2.75, 27.54], [4.17, 0.12, 27.0], [2.67, 2.75, 26.53], [0.36, 6.69, 24.96], [2.68, 0.11, 24.82], [4.98, 1.45, 24.93], [2.63, 2.82, 23.34], [5.71, 2.58, 22.61], [4.24, 0.12, 22.34], [-2.69, 6.74, 33.29], [-0.34, 5.39, 33.28], [6.5, 4.04, 33.28], [-0.38, 2.74, 32.08], [-1.9, 5.41, 31.21], [1.15, 5.4, 30.78], [-1.14, 4.06, 29.15], [1.15, 2.75, 29.13], [-1.13, 6.74, 29.14], [1.15, 5.4, 27.54], [-0.38, 2.8, 26.97], [-1.91, 5.39, 26.55], [0.41, 1.42, 24.91], [7.26, 2.77, 24.83], [0.38, 4.08, 24.73], [-1.94, 5.35, 23.39], [1.29, 5.64, 22.71], [-0.46, 2.58, 22.2], [6.49, 1.44, 33.29], [8.84, 0.08, 33.28], [1.91, 6.69, 33.28], [4.22, 5.39, 32.08], [7.28, 0.11, 31.21], [1.15, 0.09, 30.78], [3.46, 6.72, 29.15], [5.74, 5.4, 29.13], [8.06, 1.44, 29.14], [1.15, 0.1, 27.54], [4.27, 5.35, 26.98], [7.28, 0.1, 26.65], [4.96, 4.06, 24.74], [2.68, 5.38, 24.94], [5.02, 6.72, 24.91], [7.25, 0.08, 23.64], [1.08, 0.1, 22.7], [4.19, 5.51, 22.23]], "relaxed_positions_A": [[1.7, 2.58, 7.03], [6.09, 0.19, 7.03], [5.97, 5.17, 7.03], [-1.05, 1.98, 8.11], [3.39, 6.06, 8.11], [-2.35, 7.87, 8.11], [4.59, 2.66, 8.52], [-4.59, 7.95, 9.6], [4.65, 0.02, 9.34], [6.85, 4.02, 9.34], [2.28, 3.92, 9.34], [-0.0, 5.3, 9.79], [5.75, 5.91, 10.84], [1.19, 2.02, 10.84], [6.84, 0.01, 10.84], [3.4, 4.59, 11.72], [3.51, 0.65, 11.71], [6.87, 2.7, 11.72], [0.0, 5.3, 12.68], [4.59, 2.65, 13.14], [0.0, 2.65, 13.14], [2.3, 6.63, 13.14], [-2.3, 6.63, 13.14], [4.59, 7.95, 13.59], [5.75, 0.67, 14.54], [5.73, 4.65, 14.54], [2.3, 2.64, 14.54], [-1.16, 7.28, 15.48], [-1.14, 3.31, 15.48], [2.3, 5.32, 15.48], [0.03, 0.03, 16.45], [0.03, 5.27, 16.85], [4.58, 5.34, 16.87], [2.35, 1.31, 16.89], [6.88, 1.36, 16.84], [4.57, 2.68, 17.47], [1.09, 3.22, 18.28], [1.2, 7.34, 18.2], [-2.28, 5.47, 18.23], [7.79, 2.01, 19.24], [3.48, 5.87, 19.27], [0.9, -0.0, 20.23], [4.14, 2.5, 20.41], [6.94, -0.03, 20.99], [-1.18, 7.79, 19.32], [6.65, 4.02, 20.56], [1.97, 4.04, 20.63], [-0.32, 5.51, 20.69], [1.87, 4.1, 33.33], [4.22, 2.75, 33.32], [1.87, 1.4, 33.31], [4.18, 0.1, 32.11], [2.66, 2.77, 31.25], [5.71, 2.76, 30.81], [3.42, 1.43, 29.18], [5.71, 0.11, 29.17], [3.43, 4.1, 29.18], [5.71, 2.76, 27.58], [4.12, 0.15, 27.02], [2.64, 2.77, 26.59], [0.32, 6.7, 24.99], [2.62, 0.11, 24.89], [4.93, 1.45, 24.93], [2.58, 2.83, 23.39], [5.63, 2.67, 22.65], [4.21, 0.12, 22.39], [-2.72, 6.76, 33.33], [-0.37, 5.4, 33.32], [6.47, 4.05, 33.31], [-0.41, 2.75, 32.11], [-1.94, 5.42, 31.25], [1.12, 5.41, 30.81], [-1.17, 4.08, 29.18], [1.12, 2.76, 29.17], [-1.16, 6.75, 29.18], [1.12, 5.41, 27.58], [-0.42, 2.8, 26.98], [-1.93, 5.41, 26.6], [0.36, 1.43, 24.9], [7.22, 2.76, 24.82], [0.33, 4.1, 24.8], [-1.97, 5.35, 23.43], [1.23, 5.61, 22.76], [-0.48, 2.58, 22.22], [6.46, 1.45, 33.33], [8.81, 0.1, 33.32], [1.87, 6.71, 33.31], [4.18, 5.41, 32.11], [7.25, 0.12, 31.25], [1.12, 0.1, 30.81], [3.42, 6.73, 29.18], [5.71, 5.41, 29.17], [8.02, 1.45, 29.18], [1.12, 0.11, 27.58], [4.25, 5.36, 27.0], [7.24, 0.11, 26.69], [4.93, 4.06, 24.81], [2.64, 5.4, 24.97], [4.97, 6.73, 24.92], [7.2, 0.08, 23.64], [1.07, 0.09, 22.74], [4.14, 5.48, 22.27]], "largest_force_eV_per_A": 0.043}, "notes_on_the_results": {"warnings": ["The joined cell has rearranged, moving an atom of Pd in PdSb₂ by 2.3 Å, and another search could end elsewhere.", "Alone, the slab of PdSb₂ has rearranged, moving an atom of Sb by 2.0 Å. Its bare levels are that slab's, and the work is measured against it.", "The method joins the film to the table's slab again only where under 0.5 J/m² of work is left, so this joined cell is the search's own, and may not be the lowest. A lower one would have a higher work, and could have another line-up and dipole.", "The comparison with measurements had each search's own bare slabs and joined cell, so it doesn't test a work that is found this way."]}, "run_times": ["structure search with the learned potential PET-MAD and D3 (102 atoms): 452 s on 16 vCPUs (AMD EPYC).", "r²SCAN+rVV10 relaxation of a slab in our DFT code, 5 runs (54 to 102 atoms): 240 to 1,948 s each on 16 vCPUs (Intel Xeon).", "r²SCAN+rVV10 single point of a slab in our DFT code, 5 runs (54 to 102 atoms): 217 to 1,622 s each on 16 vCPUs (Intel Xeon).", "r²SCAN+rVV10 relaxation of a slab in our DFT code, 2 runs (48 atoms): 94 to 139 s each on 16 vCPUs (Intel Xeon).", "r²SCAN+rVV10 single point of a slab in our DFT code, 2 runs (48 atoms): 84 to 99 s each on 16 vCPUs (Intel Xeon).", "r²SCAN+rVV10 single point of the table's slab in our DFT code (48 atoms): 84 s on 16 vCPUs (Intel Xeon)."]}